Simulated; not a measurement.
{"material": "perovskite SrTiO₃ with 3 Ba for Sr in 4 formula units, in the lowest arrangement found, as a (111) film at −2% biaxial strain", "wanted": "its permittivity, soft modes and gap, as a capacitor's dielectric", "series": ["perovskite SrTiO₃ with 3 Ba for Sr in 4 formula units, in the lowest arrangement found, as a (hkl) film at −2% biaxial strain: the film's plane changes", "perovskite SrTiO₃ with n times 1 Ba for Sr, in the lowest arrangement found, as a (111) film at −2% biaxial strain: the share changes", "perovskite SrTiO₃ with 3 Ba for Sr in 4 formula units, in the lowest arrangement found, as a (111) film under biaxial strain: the strain changes"], "method": "Plane-wave PAW DFT in VASP 6.6.1 (a patched build, r10), at 0 K and without spin, in a neutral periodic cell, SrBa₃Ti₄O₁₂. It has a cutoff of 600 eV, mostly the GW potentials, a correction for Pulay stress, and 16 k-points, moved a quarter of a step off Γ. The learned potential PET-MAD searched for distortions from 33 shaken starts, and PBEsol relaxed its lowest minimum. Each functional relaxed the atoms and the lattice itself, and went on downhill wherever a vibration at Γ was unstable, alone or with a strain, whose stiffness was taken from the learned potential. So only distortions with this cell's period were tried. The film is a bulk cell with no surfaces, which can stretch and shear out of its plane. Its strain is counted from the stress-free cell's lattice in the same functional, made cubic at its own volume, and is positive in tension. Force constants are by central differences: along all 57 directions in PBEsol, and along the soft and polar ones (12 in r²SCAN+rVV10 and 11 in the LDA) in the others, with PBEsol's between the rest. Optical permittivities and Born charges are by perturbation theory, which VASP doesn't have for meta-GGAs. So each permittivity that is labelled r²SCAN+rVV10 has that functional's structure and forces, but PBEsol's optical part and Born charges on that structure. For fields of 1 MV/cm, the atoms are relaxed at fixed strain under the field's forces on their zero-field Born charges, with the symmetry that the field leaves. Gaps are on a finer mesh through Γ. A hybrid's is for the r²SCAN+rVV10 structure, as PBEsol's gap there plus the hybrid's change from it on a coarse mesh. The dielectric-dependent hybrid is PBE0 with its share of exact exchange set to 1 over PBEsol's mean optical permittivity there.", "definitions": "Permittivities are relative and at fixed strain, for one domain with classical ions at 0 K, and have no part from moving walls, hopping defects or carriers. a, b and c are the conventional axes of the ideal perovskite structure, as this cell deforms them. Where it shears them, values along a, b and c are along the three perpendicular directions that lie nearest to them. A mean is a third of the trace. A numerical range is for every force constant being 0.1 eV/Å² stiffer or softer, and a permittivity is given as over a value where a direction that carries a dipole is too flat to resolve. The permittivity between two fields is the change in electric displacement over the change in field, each applied to the relaxed cell. An axis's soft mode is the lowest transverse vibration that gives at least a tenth of the ions' permittivity along it, or else the one that gives most. Where several give about a tenth, a slight change in the forces can change which that is. Even with no strain, a film's plane can split equal vibrations, and so their share. A negative frequency is an imaginary one. A polar distortion is one that allows a polarisation which the ions on their ideal sites wouldn't, and may be only a dopant's off-centring. Shifts are from the nearest ideal sites, less the anions' mean shift. Their polarisation has no part from the electrons, and includes that of the atoms that move around a dopant or vacancy, which isn't ferroelectricity. Space groups hold within 0.012 Å, and coordinations are Hoppe's effective ones. A cell's framework is the bonds of the cations on Ti's sites, up to 1.3 times each one's mean length. The cell counts as its phase while it keeps most of the ideal framework's bonds, gains few others, and keeps roughly its shape, so it may be tilted, distorted, or rebuilt around a dopant.", "known_errors": ["Against measurements, where the first method is judged by marks that were set beforehand. In these checks alone, a cell with any polar distortion counts as having a 1/ε of 0, since none of the measured crystals is ferroelectric.", "1/ε of titanates and KTaO₃ at room temperature, in r²SCAN+rVV10, PBEsol and the LDA: 5 values are off by a mean 46%, 61% and 32%, or with signs −43%, −61% and −12% (mark 20%). That misses. Scored again afterwards, with each polar cell's own permittivity: 5 values are off by a mean 36%, 42% and 32%, or with signs −33%, −41% and −12%.", "1/ε of rutile, titanates and BaZrO₃ under 50 K, in r²SCAN+rVV10, PBEsol and the LDA: 6 values are off by a mean 32%, 49% and 31%, or with signs −27%, −49% and −2.7% (mark 20%). That misses.", "1/ε between undoped oxides or their axes, in r²SCAN+rVV10, PBEsol and the LDA: 20 changes are off by 23%, 24% and 26% of their mean size (mark 50%); the sign is right in 20, 20 and 20 of 20 (mark 80%). That passes. Scored again afterwards, with each polar cell's own permittivity: 20 changes are off by 24%, 26% and 26% of their mean size; the sign is right in 20, 19 and 20 of 20.", "1/ε with doping or alloying, in rutile, perovskites and MgO, where Al in rutile has only a sign, in r²SCAN+rVV10, PBEsol and the LDA: 7 changes are off by 132%, 122% and 136% of their mean size (mark 50%); the sign is right in 8, 5 and 7 of 10 (mark 80%). That misses. Scored again afterwards, with each polar cell's own permittivity: 7 changes are off by 62%, 72% and 63% of their mean size; the sign is right in 8, 6 and 7 of 10.", "Whether a crystal, alloy or strained film is ferroelectric when cold, in r²SCAN+rVV10, PBEsol and the LDA: it's right in 17, 15 and 17 of 19 (mark 80%). That passes.", "Anatase's soft mode under strain, with no measurement on strained rutile, in r²SCAN+rVV10, PBEsol and the LDA: 3 changes are off by 113%, 121% and 62% of their mean size (mark 50%); the sign is right in 3, 3 and 3 of 3 (mark 100%). That misses.", "SrTiO₃'s permittivity between ±1 MV/cm at room temperature, from a fit that is probably extrapolated, and which of two directions in rutile a field lowers more, in r²SCAN+rVV10, PBEsol and the LDA: 1 value is off by 39%, 54% and 17%, or with signs 39%, 54% and 17% (mark 30%); the sign is right in 1, 1 and 1 of 1 (mark 100%). That misses.", "Undoped oxides' soft modes at room temperature, in r²SCAN+rVV10, PBEsol and the LDA: 11 values are off by a mean 17%, 27% and 15%, or with signs −14%, −27% and −9% (mark 15%). That misses.", "Lattice constants from rutile to RuO₂, IrO₂ and SnO₂, in r²SCAN+rVV10, PBEsol and the LDA: 6 changes are off by 10%, 17% and 16% of their mean size (mark 20%); the sign is right in 6, 6 and 6 of 6 (mark 100%). That passes.", "Undoped oxides' lattice constants at room temperature, in r²SCAN+rVV10, PBEsol and the LDA: 12 values are off by a mean 0.2%, 0.3% and 1.2%, or with signs −0.2%, −0.3% and −1.2% (mark 0.5%). That passes.", "Undoped oxides' optical permittivity, which for the first method is PBEsol's on its structure, in r²SCAN+rVV10, PBEsol and the LDA: 7 values are off by a mean 15%, 16% and 15%, or with signs 15%, 16% and 15% (mark 10%). That misses.", "Undoped oxides' gaps, mostly optical ones, in HSE06, the dielectric-dependent hybrid, r²SCAN+rVV10, PBEsol and the LDA: 18 values are off by a mean 8%, 6%, 29%, 42% and 40%, or with signs −2.6%, 3.0%, −29%, −42% and −40% (mark 10%); 11 changes are off by 38%, 20%, 38%, 48% and 43% of their mean size (mark 50%); the sign is right in 10, 11, 10, 9 and 10 of 11 (mark 80%). That passes.", "Undoped SrTiO₃ is slightly ferroelectric here in r²SCAN+rVV10 and PBEsol, but not in the LDA, so a change that undoes this can raise its permittivity. The real crystal isn't polar even when cold, because of its ions' quantum motion, which is left out here.", "A ferroelectric cell's permittivity is that of one frozen domain. So a dopant or strain that makes it more polar can lower it here, and yet raise it at room temperature, by bringing the Curie point nearer. No such permittivity has a check against measurements.", "A finer k-mesh moved a soft mode's force constant by up to 0.1 eV/Å² in rutile, anatase and SrTiO₃, which is about 3% of a permittivity of 100, and 30% of one of 1,000. Equivalent axes can differ by as much. Four cases were repeated whole on finer meshes, which moved their gaps by under 1%.", "In the first 63 repeats in Quantum ESPRESSO, with other potentials, PBEsol's 1/ε differed by a median 3%. Soft crystals differed more: KTaO₃'s permittivity was about 330 here and 2,500 there, and BaO's 109 and 75.", "A doped cell is one arrangement, and not an average over them. So the arrangement, and the cell's shape, can decide the sign of a change, and of a trend with the share.", "The learned potential slightly favours polar forms. Of the first 135 cells that were searched again from another seed, two ended lower, by 1 and 4 meV per formula unit. "], "doubts": ["Some of these results are doubtful; see the notes after them."], "static_permittivity_normal_to_the_film": {"r²SCAN+rVV10": 70.0, "PBEsol": 81.3, "LDA": 335}, "static_permittivity_along_a_b_c": {"r²SCAN+rVV10": [89.2, 89.2, 93.5], "PBEsol": [99.0, 99.0, 106], "LDA": [272, 272, 307]}, "mean_static_permittivity": {"r²SCAN+rVV10": 90.6, "PBEsol": 101, "LDA": 283}, "principal_static_permittivities": {"r²SCAN+rVV10": [69.8, 100, 102], "PBEsol": [80.8, 110, 114], "LDA": [246, 264, 340]}, "optical_permittivity_along_a_b_c": {"PBEsol on the r²SCAN+rVV10 structure": [6.24, 6.24, 6.27], "PBEsol": [6.26, 6.26, 6.29], "LDA": [6.53, 6.53, 6.53]}, "normal to the film": {"static_permittivity's_numerical_range": {"r²SCAN+rVV10": [68.2, 71.9], "PBEsol": [78.8, 84.0], "LDA": [300, 382]}, "permittivity_between_fields_of_±1_MV_per_cm": {"r²SCAN+rVV10": 367, "PBEsol": 372, "LDA": 303}, "polarisation_gained_in_each_field_uC_per_cm2": {"r²SCAN+rVV10": [5.14, 59.63], "PBEsol": [5.79, 59.97], "LDA": [12.47, 40.94]}, "energy_stored_in_each_field_J_per_cm3": {"r²SCAN+rVV10": [2.45, 2.5], "PBEsol": [2.71, 2.42], "LDA": [5.0, 5.02]}}, "soft_mode_along_a_b_c_per_cm": {"r²SCAN+rVV10": [163, 163, 156], "PBEsol": [158, 158, 141], "LDA": [80, 80, 80]}, "its_share_of_the_ions'_permittivity": {"r²SCAN+rVV10": [0.1, 0.1, 0.15], "PBEsol": [0.12, 0.12, 0.16], "LDA": [0.32, 0.32, 0.26]}, "the_cell's_lowest_and_highest_optical_vibration_per_cm": {"PBEsol": [99, 805]}, "gap_eV": {"r²SCAN+rVV10": 2.47, "PBEsol": 2.05, "LDA": 1.85, "HSE06": 3.57, "dielectric-dependent hybrid": 3.5}, "dielectric-dependent_hybrid's_share_of_exact_exchange": 0.16, "space_group": {"r²SCAN+rVV10": "Pm, with a polar distortion", "PBEsol": "Pm, with a polar distortion", "LDA": "Pm, with a polar distortion"}, "a_b_c_A": {"r²SCAN+rVV10": [3.939, 3.939, 3.937], "PBEsol": [3.928, 3.928, 3.926], "LDA": [3.888, 3.888, 3.886]}, "angles_deg": {"r²SCAN+rVV10": [88.9, 88.9, 88.8], "PBEsol": [88.8, 88.8, 88.8], "LDA": [88.8, 88.8, 88.8]}, "volume_per_formula_unit_A3": {"r²SCAN+rVV10": 61.05, "PBEsol": 60.53, "LDA": 58.69}, "mean_polar_shift_of_Ti_along_a_b_c_A": {"r²SCAN+rVV10": [0.072, 0.072, 0.069], "PBEsol": [0.071, 0.071, 0.067], "LDA": [0.035, 0.035, 0.03]}, "polarisation_of_the_ions'_shifts_by_formal_charges_uC_per_cm2": {"r²SCAN+rVV10": 16.9, "PBEsol": 16.8, "LDA": 8.4}, "mean_angle_at_the_anions_that_join_octahedra_deg": {"r²SCAN+rVV10": 174.3, "PBEsol": 174.4, "LDA": 177.2}, "as_a_film": {"normal_along_a_b_c": [0.58, 0.58, 0.58], "mean_stress_in_the_plane_GPa": {"r²SCAN+rVV10": -7.4, "PBEsol": -7.1, "LDA": -8.1}, "energy_over_the_stress-free_cell_meV_per_formula_unit": {"r²SCAN+rVV10": 52.3, "PBEsol": 50.4, "LDA": 57.2}}, "what_explains_them_in_r²SCAN+rVV10": {"by_element": {"Ba": {"mean_bond_A": 2.789, "shortest_bond_A": 2.745, "coordination": 11.9, "largest_shift_A": 0.07, "mean_PBEsol_born_charge_along_a_b_c_e": [2.8, 2.8, 2.78]}, "Sr": {"mean_bond_A": 2.752, "shortest_bond_A": 2.704, "coordination": 11.8, "largest_shift_A": 0.1, "mean_PBEsol_born_charge_along_a_b_c_e": [2.6, 2.6, 2.61]}, "Ti": {"mean_bond_A": 1.952, "shortest_bond_A": 1.879, "coordination": 5.7, "largest_shift_A": 0.13, "mean_PBEsol_born_charge_along_a_b_c_e": [6.75, 6.75, 6.8]}, "O": {"largest_shift_A": 0.04, "mean_PBEsol_born_charge_along_a_b_c_e": [-3.17, -3.17, -3.18]}}, "framework's_bonds": {"ideal": 24, "lost": 0, "new": 0}, "valence_edge": {"over_the_mean_potential_at_the_oxygen_cores_eV": 122.1, "elements'_shares": {"O": 0.99}}, "conduction_edge": {"over_the_mean_potential_at_the_oxygen_cores_eV": 124.57, "elements'_shares": {"Ti": 0.91, "O": 0.06}}}, "changes": {"from": "perovskite SrTiO₃ with 3 Ba for Sr in 4 formula units, in the lowest arrangement found, as a (111) film at 0% biaxial strain", "1000 over the static permittivity normal to the film": {"r²SCAN+rVV10": 2.2, "PBEsol": 1.3, "LDA": -3.4, "methods_agree_on_the_sign": "no"}, "1000 over the mean static permittivity": {"r²SCAN+rVV10": -3.1, "PBEsol": -2.8, "LDA": -3.8, "methods_agree_on_the_sign": "yes"}, "the permittivity between fields of ±1 MV/cm normal to the film": {"r²SCAN+rVV10": 186.0, "PBEsol": 186.0, "LDA": -60.0, "methods_agree_on_the_sign": "no"}, "the gap, in eV": {"r²SCAN+rVV10": -0.13, "PBEsol": -0.14, "LDA": -0.17, "HSE06": -0.14, "dielectric-dependent hybrid": -0.21, "methods_agree_on_the_sign": "yes"}}, "r²SCAN+rVV10_structure": {"cell_A": [[3.979, 3.979, 0.076], [3.899, -3.899, 0.0], [-0.08, -0.08, -7.873]], "fractional_positions": {"Ba": "0.0041 0.0000 0.4979; 0.5036 0.5000 0.4980; 0.5035 0.5000 0.9984", "Sr": "0.0093 0.0000 0.9962", "Ti": "0.0126 0.5000 0.7464; 0.0109 0.5000 0.2414; 0.5138 0.0000 0.7467; 0.5116 0.0000 0.2418", "O": "0.9958 0.5000 0.5040; 0.9953 0.5000 0.0027; 0.2418 0.2491 0.7561; 0.4962 0.0000 0.5041; 0.2418 0.2489 0.2479; 0.4916 0.0000 0.0029; 0.2418 0.7509 0.7561; 0.2418 0.7511 0.2479; 0.7467 0.2463 0.7568; 0.7467 0.7537 0.7568; 0.7455 0.2474 0.2488; 0.7455 0.7526 0.2488"}}, "notes_on_the_results": {"doubts": ["The functionals differ more than twofold on the static permittivity normal to the film.", "The functionals differ more than twofold on the polarisation of its ions' shifts, so their static permittivities are for different states.", "The dopants have one of several orientations to the film, the same at every strain. In the stress-free cell, PBEsol's permittivity is 46.4 normal to this plane, and 46.4 to 89.2 over the planes that are equivalent without dopants or distortions.", "In r²SCAN+rVV10, PBEsol and the LDA a field of 1 MV/cm seems to switch the cell to another polarisation or form, which may even lie slightly lower, so the permittivity between the fields includes that jump, and may not be reversible.", "In r²SCAN+rVV10, PBEsol and the LDA the cell is polar, so its permittivity may be a frozen ferroelectric's, and far from that at room temperature."]}, "run_times": ["a search with the learned potential PET-MAD, 2 runs (20 atoms): 95 to 103 s each on 16 vCPUs (AMD EPYC).", "PBEsol relaxation in VASP, 6 runs (20 atoms): 138 to 537 s each on 16 vCPUs (AMD EPYC, Intel Xeon).", "PBEsol forces on displaced atoms in VASP, 8 runs (20 atoms): 1,128 to 1,445 s each on 16 vCPUs (AMD EPYC).", "r²SCAN+rVV10 relaxation in VASP, 2 runs (20 atoms): 820 to 1,012 s each on 16 vCPUs (AMD EPYC).", "PBEsol permittivity and Born charges by perturbation theory in VASP, 3 runs (20 atoms): 568 to 1,709 s each on 16 vCPUs (AMD EPYC).", "r²SCAN+rVV10 forces on displaced atoms in VASP, 11 runs (20 atoms): 570 to 1,064 s each on 16 vCPUs (AMD EPYC, Intel Xeon).", "r²SCAN+rVV10 relaxation under constant forces in VASP, 7 runs (20 atoms): 561 to 1,628 s each on 16 vCPUs (AMD EPYC, Intel Xeon).", "r²SCAN+rVV10 levels on a fine mesh in VASP (20 atoms): 353 s on 16 vCPUs (AMD EPYC).", "PBEsol relaxation under constant forces in VASP, 2 runs (20 atoms): 321 to 560 s each on 16 vCPUs (AMD EPYC, Intel Xeon).", "PBEsol levels on a fine mesh in VASP, 3 runs (20 atoms): 173 to 199 s each on 16 vCPUs (AMD EPYC).", "LDA relaxation in VASP, 2 runs (20 atoms): 255 to 351 s each on 16 vCPUs (AMD EPYC, Intel Xeon).", "LDA forces on displaced atoms in VASP, 4 runs (20 atoms): 250 to 752 s each on 16 vCPUs (AMD EPYC).", "LDA permittivity and Born charges by perturbation theory in VASP (20 atoms): 602 s on 16 vCPUs (Intel Xeon).", "LDA relaxation under constant forces in VASP, 2 runs (20 atoms): 340 to 607 s each on 16 vCPUs (AMD EPYC).", "LDA levels on a fine mesh in VASP (20 atoms): 114 s on 16 vCPUs (Intel Xeon).", "HSE06 single point in VASP, 2 runs (20 atoms): 292 to 451 s each on 32 vCPUs (AMD EPYC, Intel Xeon).", "dielectric-dependent hybrid single point in VASP (20 atoms): 597 s on 32 vCPUs (AMD EPYC)."]}